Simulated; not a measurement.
{"formula": "WMnB", "space_group": "Pnma", "property": "plasma frequency and Fermi velocity", "method": {"name": "r²SCAN", "program": "The DFT code and BoltzTraP2 26.3.1", "known_error": "In our tests on 28 metals, its plasma frequencies missed the measured ones by 13% in the median and were mostly too high, most of all in the magnets Fe and FeSn, at 1.7 and 2.6 times the measured."}, "notes": ["BoltzTraP2 interpolated the bands from 4830 irreducible k-points. The sums over the Fermi surface are at 300 K, without spin–orbit coupling. The plasma frequency is Drude's, unscreened. All electrons are taken to have one mean free path λ, which isn't calculated. Correlations that make electrons heavier are left out.", "These are the figures of the magnetic order that is given, and can change much with that order.", "The remaining notes are on the crystal's structure and ground state.", "r²SCAN can give a metal moments that are too large, or that the real one lacks, and can choose the wrong order."], "caution": "The crystal's structure or ground state is in some doubt; see the notes after the results.", "values": {"plasma_frequency_eV": 2.78, "rms_fermi_velocity_1e5_m_per_s": 3.21, "resistivity_times_mean_free_path_1e-16_ohm_m2": 22.0, "lowest_plasma_frequency_eV": 2.64, "highest_plasma_frequency_eV": 2.86, "resistivity_times_mean_free_path_along_best_axis_1e-16_ohm_m2": 18.9, "resistivity_times_mean_free_path_along_worst_axis_1e-16_ohm_m2": 24.7, "spin_polarisation_of_current_percent": -18}, "structure": {"cell": {"a": 5.826, "b": 3.157, "c": 6.937}, "sites": [["W", "4c", 0.0313, 0.25, 0.1727], ["Mn", "4c", 0.1418, 0.25, 0.5582], ["B", "4c", 0.2646, 0.25, 0.8648]], "relaxed_in": "r²SCAN", "starting_structure": "a calculated one from the Alexandria database"}, "ground_state": {"method": "r²SCAN", "program": "dft", "energy_above_hull_meV_per_atom": 4, "magnetic_order": "ferromagnetic"}, "notes_on_the_results": {"notes": ["The plasma frequency is 2.86 eV along b, 2.85 along c and 2.64 along a, with a root mean square of 2.78.", "The resistivity times λ is 18.9 × 10⁻¹⁶ Ω m² along b, 23.2 along c and 24.7 along a, with a harmonic mean of 22.0.", "The mean plasma frequency is 1.78 eV for the majority spin and 2.14 eV for the minority spin, which add in squares. In these sums the two spins have 0.17 and 0.13 states per eV and atom, with root-mean-square velocities of 2.73 and 3.73 × 10⁵ m/s. With one relaxation time, the current's spin polarisation is 18%, in favour of the minority spin.", "The remaining notes are on the crystal's structure and ground state.", "Learned potentials relaxed some other structures of this formula and put them higher, and DFT didn't calculate them, so one may still be lower."]}, "run_times": {"this_property": ["r²SCAN single point with band energies, 19 runs (12 atoms, 660 k-points, spin-polarised): from 17 s (bands at 353 k-points) to 35 s (bands at 320 k-points) on 16 vCPUs (AMD EPYC), summing to 8.5 min.", "BoltzTraP2, band interpolation and Boltzmann transport, 4 runs (12 atoms, 14 bands): from 8 s (108 irreducible k-points) to 24 s (1,785 irreducible k-points) on 4 vCPUs (AMD EPYC), summing to 50 s.", "BoltzTraP2, band interpolation and Boltzmann transport (12 atoms, 14 bands, 4,830 irreducible k-points): 79 s on 32 vCPUs (Intel Xeon).", "Together these used 3.0 vCPU-hours."]}}